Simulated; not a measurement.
{"formula": "SrCaPtAg", "space_group": "Amm2", "property": "plasma frequency and Fermi velocity", "method": {"name": "r²SCAN", "program": "The DFT code and BoltzTraP2 26.3.1", "known_error": "In our tests on 28 metals, its plasma frequencies missed the measured ones by 13% in the median and were mostly too high, most of all in the magnets Fe and FeSn, at 1.7 and 2.6 times the measured."}, "notes": ["BoltzTraP2 interpolated the bands from 335 irreducible k-points. The sums over the Fermi surface are at 300 K, without spin–orbit coupling. The plasma frequency is Drude's, unscreened. All electrons are taken to have one mean free path λ, which isn't calculated. Correlations that make electrons heavier are left out."], "values": {"plasma_frequency_eV": 4.09, "rms_fermi_velocity_1e5_m_per_s": 6.61, "resistivity_times_mean_free_path_1e-16_ohm_m2": 20.8, "lowest_plasma_frequency_eV": 3.25, "highest_plasma_frequency_eV": 4.89, "resistivity_times_mean_free_path_along_best_axis_1e-16_ohm_m2": 15.6, "resistivity_times_mean_free_path_along_worst_axis_1e-16_ohm_m2": 32.4}, "structure": {"cell": {"a": 4.521, "b": 4.176, "c": 11.224}, "sites": [["Sr", "2a", 0, 0, 0], ["Ca", "2b", 0.5, 0, 0.281], ["Pt", "2a", 0, 0, 0.7221], ["Ag", "2b", 0.5, 0, 0.576]], "relaxed_in": "r²SCAN", "starting_structure": "a calculated one from the Alexandria database"}, "ground_state": {"method": "r²SCAN", "program": "dft", "energy_above_hull_meV_per_atom": 47, "magnetic_order": "none"}, "notes_on_the_results": {"notes": ["The plasma frequency is 4.89 eV along a, 3.95 along b and 3.25 along c, with a root mean square of 4.09. On their own k-mesh, these sums have 0.39 states per eV and atom at the Fermi level.", "The resistivity times λ is 15.6 × 10⁻¹⁶ Ω m² along a, 20.3 along b and 32.4 along c, with a harmonic mean of 20.8."]}, "run_times": {"this_property": ["r²SCAN single point with band energies, 3 runs (4 atoms, 400 k-points): from 19 s (bands at 136 k-points) to 35 s (bands at 320 k-points) on 4 vCPUs (AMD EPYC), summing to 76 s.", "BoltzTraP2, band interpolation and Boltzmann transport, 2 runs (4 atoms, 2 bands): 7 s (136 irreducible k-points) and 8 s (335 irreducible k-points) on 4 vCPUs (AMD EPYC).", "Together these used 6.1 vCPU-minutes."]}}